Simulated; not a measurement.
{"formula": "BaAs2O6", "space_group": "C2/c", "property": "point defect", "of": {"defect": "La on Ba's site"}, "method": {"name": "r²SCAN supercell at one k-point, searched from several starting structures in PBEsol, relaxed in VASP, given its energies by single points in our DFT code, corrected for its size, and set against HSE06's band edges", "program": "VASP 6.6.1 for the supercells' structures, with our DFT code for their energies, our DFT code for the band edges and the permittivity, and pydefect 0.10.1 for the correction", "known_error": "Twenty donors' levels were 0.15 eV from measured ones on average, but the seven deeper than 0.1 eV were 0.4 off and the worst 1.4; formation energies were 0.5 eV off for Schottky and Frenkel pairs, nearly all in halides, and a like calculation of neutral oxygen vacancies was 0.8 eV off. All those tests but the oxygen vacancies' had VASP's energies for the supercells, and not our DFT code's. The cells weren't relaxed again in our DFT code, which would usually change the energies only slightly."}, "notes": ["Charges from +1 to −1 were calculated, in a supercell of 72 atoms whose images lie 9.8 Å apart. There, at one mean-value k-point, away from Γ, VASP relaxed eleven defect structures with PBEsol, and then, with r²SCAN, the best at each charge that the defect held. A relaxation stops, often at its first step in the second functional, once it is predicted to gain under 4 meV more in the first or 8 meV in the second, and that gain is counted. One that runs out of steps may have up to 50 meV left. The size correction (after Kumagai and Oba) uses a static permittivity of 9.1 to 10.0 by axis.", "Where La has a partly filled d or f shell, its levels are less sure, since r²SCAN misplaces such a shell.", "The remaining notes are on the crystal's structure and ground state.", "A real form can lie above another if it is made at high pressure or temperature. DFT can also misrank two forms, as r²SCAN puts rutile above anatase, and hcp Co above bcc.", "The gap in r²SCAN is typically 20 to 30% too narrow, by our tests."], "caution": "Some of these results are doubtful; see the notes after them.", "values": {"host_band_gap_eV": 5.0, "stable_charges": null, "transition_levels": [{"charges": "+1/0", "above_valence_band_eV": null, "below_conduction_band_eV": null}, {"charges": "0/-1", "above_valence_band_eV": null, "below_conduction_band_eV": null}], "formation_energy_with_fermi_level_at_valence_band_top_eV": {"+1": -1.89, "0": null, "-1": 5.64}, "formation_energy_with_fermi_level_in_mid_gap_eV": 0.61, "growth_for_these_energies": {"favours_the_defect": "most", "chemical_potentials_from_elements_at_0_K_eV": {"La": -9.73, "Ba": -7.51}, "in_equilibrium_with": ["solid AsO₂ from the Materials Project", "solid LaAsO₄ from the Materials Project"]}, "unpaired_electrons": {"+1": 0, "0": 1, "-1": 0}}, "structure": {"cell": {"a": 7.358, "b": 17.848, "c": 4.991, "beta": 128.47}, "sites": [["Ba", "4e", 0, 0.1442, 0.25], ["As", "4e", 0, 0.5344, 0.25], ["As", "4e", 0, 0.6878, 0.25], ["O", "8f", 0.1443, 0.2678, 0.6459], ["O", "8f", 0.1776, 0.4695, 0.6059], ["O", "8f", 0.1834, 0.3844, 0.0374]], "relaxed_in": "r²SCAN", "starting_structure": "a calculated one from the Materials Project"}, "ground_state": {"method": "r²SCAN", "program": "our DFT code", "energy_above_hull_meV_per_atom": 10, "magnetic_order": "none"}, "notes_on_the_results": {"notes": ["Aligned by the mean electrostatic potential, HSE06's valence-band top lies 0.79 eV below r²SCAN's, and its conduction-band bottom 0.42 eV above r²SCAN's, whose gap is 3.80 eV with the supercell's settings. Unless it is said below, a deep level stays put while those edges move, so its depth changes by that edge's shift.", "The formation energies and levels are from single points in our DFT code with r²SCAN, at the same k-point, on the structures that VASP relaxed: the perfect cell's and the defect's at charges of +1, 0 and −1, and also as the trapped electron distorts it. The elements' energies are our DFT code's too, as the chemical potentials are. The structures, the spins, the orbitals that decide which states count and the relaxation that follows a capture are VASP's. So are r²SCAN's own gap and band edges above.", "At a charge of +1, it has 8 O at 2.43 to 2.93 Å, where Ba had 8 O at 2.70 to 2.85 Å. At a charge of −1, it has 8 O at 2.40 to 2.93 Å, where Ba had 8 O at 2.70 to 2.85 Å. At a charge of 0 the defect has the localised electron. 30% of its orbital is on one As, with 42% in all on three O nearby. The As's 4 bonds to O, of 1.65 to 1.77 Å, lengthen by between 0.04 and 0.20 Å. The As moves 0.25 Å relative to those neighbours. A bond forms between one As and one O, which close from 2.80 to 1.97 Å.", "The following capture's numbers are only for information, and aren't settled, since the energy of one of its two charges isn't. At a charge of 0 the defect can capture a hole from the valence-band top, which frees 3.75 eV. The atoms then move, by 4.8 amu^½ Å in mass-weighted distance, and give 2.24 eV to phonons, so the emission peaks at 1.51 eV. Of that relaxation, 0.38 eV is the correction for the cell's size, mostly for the ions' polarisation beyond it. The motion and its forces are only those within the cell. By the forces that set off that motion, the phonons' mean energy is 47 meV, and so the Huang–Rhys factor is 47. That makes the band 0.77 eV wide at half its height in the cold, and 0.90 eV at 300 K. The two states' parabolas cross 0.26 eV up, which is the classical barrier to capture without light. Any error in HSE06's gap passes into these energies.", "At a charge of 0 the electron is loosely trapped. In our tests such ones came out up to 1.1 eV deeper than in HSE06, so that charge's energy and levels aren't settled.", "These numbers aren't settled, and are only for information. The charges that came out stable are +1, 0 and −1. With the Fermi level at the valence-band top, the formation energy came out at 1.85 eV at a charge of 0. A localised carrier's energy is from an orbital of the distorted cell without it, and moves with its band edge from r²SCAN to HSE06. Counted from the valence-band top, the runs put the level (+1/0) at 3.75 eV and the level (0/−1) at 3.78 eV.", "O₂ is taken as no richer than at 1000 K and 1 bar, and all else is at 0 K. With the Fermi level less than 1.89 eV above the valence-band top its energy is below zero, so it would form until it had pushed the Fermi level back.", "Only the nearest neighbours are listed, so longer bonds may be left out. HSE06 often makes so wide a gap too narrow, by a few tenths of an eV or, in the widest, by over 2 eV, so levels may lie further from one edge or both than is given, and one just inside the true gap may be missed. The edges' error also passes into the formation energies of charged states, and of those with a shallow or localised carrier.", "The remaining notes are on the crystal's structure and ground state.", "The crystal lies 10 meV per atom above another structure of this formula, one built by analogy with a form of SrAs₂O₆, in space group P6_3/mcm."]}, "run_times": {"this_property": ["Our DFT code, r²SCAN single point, 6 runs: from 9 s (18 atoms, 36 k-points) to 75 s (72 atoms, 1 k-point, charged cell) on 4 vCPUs, summing to 4.2 min.", "Our DFT code, HSE06 single point (18 atoms, 24 k-points): 38 s on 16 vCPUs (AMD EPYC).", "Our DFT code, r²SCAN single point with band energies, 2 runs (18 atoms, 72 k-points): 16 s (bands at 4 k-points) and 27 s (bands at 14 k-points) on 4 vCPUs.", "Our DFT code, r²SCAN DFPT Γ-point phonons, permittivity and Born charges with their ground state (18 atoms, 36 k-points, further k-points of its own for the field's response): 40 s on 16 vCPUs (AMD EPYC).", "pydefect, finite-size charge corrections, 19 runs: 2 to 6 s each on 4 vCPUs, summing to 48 s.", "Its runs, timed or not, include those on the perfect crystal, and any on an element, but not those behind its hull of competing phases."]}}